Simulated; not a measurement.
{"formula": "Mo2CrB2", "space_group": "Immm", "property": "magnetic ground state among collinear orders", "method": {"name": "r²SCAN", "program": "dft", "known_error": "On metals of V to Ni other than oxides and halides in our tests, it told rightly whether a magnet has a net moment or is an antiferromagnet in 82 of 96, made strong magnets' net moments 14% too large on average, and gave moments to 13 of 22 that have no magnetic order. Its competing phases and elements may have used any of our builds. Put on one zero, their energies agreed within 0.13 meV per atom in nine of ten, but about one magnetic run in fifty ended in another state."}, "notes": ["The moments are spins alone, and a site's is that within a sphere whose radius is about 0.4 of its atom's shortest bond.", "Moments that are too large can reverse the polarisation's sign, as they do in iron.", "r²SCAN puts the magnetic metals Cr, Fe and Co too low in energy beside many of their compounds, so one that has been made can seem unstable, most of all where that element is among its competing phases.", "In our tests r²SCAN made most magnetic metals' net moments too large, a few by over half. A weak moment can be several times too large, and even a large one may not be real."], "caution": "Some of these results are doubtful; see the notes after them.", "values": {"magnetic_order": "ferromagnetic", "kind_of_order_is_decided_in_this_method": false, "net_moment_μB_per_formula_unit": 0.14, "magnetisation_T": 0.031, "site_moments_μB": {"Cr": 0.13}, "spin_polarisation_at_fermi_level_percent": -1, "list_of_orders": [{"order": "parallel spins", "energy_meV_per_magnetic_atom": 0}, {"order": "no moments", "energy_meV_per_magnetic_atom": 1.5}]}, "structure": {"cell": {"a": 3.07, "b": 4.754, "c": 7.209}, "sites": [["Mo", "4i", 0, 0, 0.2936], ["Cr", "2b", 0, 0.5, 0.5], ["B", "4g", 0, 0.3091, 0]], "relaxed_in": "r²SCAN", "starting_structure": "a calculated one from the Alexandria database"}, "ground_state": {"method": "r²SCAN", "program": "dft", "energy_above_hull_meV_per_atom": 50}, "notes_on_the_results": {"notes": ["By their coarse meshes of k-points, the list's energies can be several meV off.", "The polarisation is averaged over about 0.1 eV, and is negative since it favours the minority spin.", "The crystal lies 50 meV per atom above another structure of this formula, one from the Materials Project in space group P4/mbm.", "The magnetic order is undecided, since the lowest states are too close to rank with confidence. The values are for one of them. DFT often gives a metal weak moments that the real one lacks, so this one's may not be real.", "This is the lowest state found from 12 collinear starts. The list's distances and energies, per Cr, are from rougher runs with fewer k-points, on the structure relaxed from parallel spins. With the two compared states relaxed and with the full k-points, the best other state lies 0.1 meV per Cr higher."]}}